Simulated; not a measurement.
{"formula": "LaPdAs2", "space_group": "Cmcm", "property": "Bader charges", "method": {"name": "r²SCAN, with Bader's analysis of the density", "program": "our DFT code", "known_error": "In our tests on over 100 crystals, our DFT code's and VASP's mean charges of an element differed by 0.01 e in the median, and by about 0.3 e at most, in perchlorates, where our DFT code's match a calculation with all the electrons."}, "notes": ["Sites are numbered by element in the order of the structure's list, and are given only where an element's atoms differ by 0.05 e or more.", "A Bader charge is not an oxidation state: in a salt it's usually smaller, and in an alloy it also counts how the atoms share the space.", "Our own script averages the atoms' charges, and gives any maximum of the density on a bond between two like atoms of a non-metal or metalloid to those atoms.", "Electrons between the atoms, as in an electride, count as an atom's unless the density has a maximum there."], "caution": "The crystal's structure or ground state is in some doubt; see the notes after the results.", "structure": {"cell": {"a": 4.44, "b": 16.433, "c": 4.76}, "sites": [["La", "4c", 0, 0.1092, 0.25], ["Pd", "4c", 0, 0.3173, 0.25], ["As", "4c", 0, 0.4692, 0.25], ["As", "4c", 0, 0.7459, 0.25]], "relaxed_in": "r²SCAN", "starting_structure": "a calculated one from the Alexandria database"}, "values": {"mean_charges_e": {"La": 1.65, "Pd": -0.44, "As": -0.61}, "charges_of_unlike_sites_e": {"As1": -0.79, "As2": -0.42}, "mean_basin_volumes_Å3": {"La": 22.6, "Pd": 18.9, "As": 22.7}}, "ground_state": {"method": "r²SCAN", "program": "our DFT code", "energy_above_hull_meV_per_atom": 65, "magnetic_order": "none"}, "notes_on_the_results": {"notes": ["The remaining notes are on the crystal's structure and ground state.", "Learned potentials relaxed some other structures of this formula and put them higher, and DFT didn't calculate them, so one may still be lower."]}, "run_times": {"this_property": ["Our DFT code, r²SCAN single point with Bader charges (8 atoms, 480 k-points): 31 s on 4 vCPUs (AMD EPYC)."]}}